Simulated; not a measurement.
{"formula": "C8H10F3N3O4", "space_group": "P1", "property": "relaxed structure and formation energy", "method": {"name": "r²SCAN+rVV10", "program": "dft", "known_error": "On molecular and organic crystals with hydrogen in our tests, none with a Hubbard U, it put 14 formation energies 0.1 eV per atom below their measured enthalpies, and made volumes 5% too small, on average. Its competing phases and elements may have used any of our builds. Put on one zero, their energies agreed within 0.13 meV per atom in nine of ten, but about one magnetic run in fifty ended in another state."}, "notes": ["The hull is built from a list of measured and predicted phases of these elements, in the same method. Most of those were relaxed by a learned potential and then loosely by DFT, which in a few left the potential's cell as it was.", "The formation energy leaves out zero-point energy, which matters with so much hydrogen, and in our tests those of compounds rich in N–H bonds lay 0.06 to 0.19 eV per atom below their measured enthalpies.", "The cohesive energy is relative to free atoms, and not to free molecules.", "An organic compound can lie far above the hull and still keep, since its bonds change only over high barriers.", "The groups are judged by their atoms' distances, and leave out bonds to metals.", "A label such as C1 counts that element's sites, in the structure's order.", "The formation energy is relative to graphite, H₂ molecules, O₂ molecules, N₂ molecules and F₂ molecules.", "Our list of phases has no other structure of this formula, so none was compared.", "In a crystal of molecules, the gap in r²SCAN+rVV10 was typically 35 to 45% narrower than by G₀W₀ in our tests."], "caution": "Some of these results are doubtful; see the notes after them.", "values": {"formation_energy_eV_per_atom": -0.671, "energy_above_hull_meV_per_atom": 197, "cohesive_energy_eV_per_atom": 4.72, "band_gap_eV": 4.42, "gap_is_direct": true, "least_direct_gap_eV": 4.42, "density_g_per_cm3": 1.76, "volume_Å3_per_atom": 9.06, "magnetic_order": "none", "covalent_groups_of_non_metals_per_formula_unit": {"C6H10N3O2": 1, "C2F3O2": 1}, "dimensions_of_bonding": 0, "is_polar": true, "nearest_neighbours_Å": {"H–N": 1.04, "C–H": 1.07, "C–O": 1.23, "C–F": 1.34, "C–C": 1.36}, "neighbours": {"C1 and C11": "2 C at 1.36 to 1.49 Å and 1 N at 1.38 Å", "C2 and C9": "3 F at 1.34 to 1.35 Å and 1 C at 1.55 to 1.56 Å", "C3 and C16": "1 H at 1.07 to 1.08 Å and 2 N at 1.33 Å (N–C–N 108 to 109°)", "C4 and C10": "2 H at 1.09 Å (107° apart) and 2 C at 1.48 to 1.53 Å (C–C–C 114 to 115°)", "C5 and C13": "1 H at 1.09 Å, 1 N at 1.48 Å and 2 C at 1.52 to 1.54 Å", "C6, C7, C12 and C15": "2 O at 1.23 to 1.27 Å (126 to 129° apart) and 1 C at 1.52 to 1.56 Å", "C8 and C14": "1 H at 1.08 Å, 1 C at 1.36 to 1.37 Å and 1 N at 1.37 Å (C–C–N 107°)", "H1, H4, H5, H7, H9, H11, H13, H16, H18 and H20": "1 C at 1.07 to 1.09 Å", "H2, H8, H12, H14, H15 and H19": "1 N at 1.04 to 1.06 Å, facing 1 O at 1.60 to 1.73 Å (N–H···O 163 to 176°)", "H3, H6, H10 and H17": "1 N at 1.04 Å, facing 1 O at 1.75 to 1.87 Å (N–H···O 142 to 173°)", "O1, O2, O3, O4, O5, O6, O7 and O8": "1 C at 1.23 to 1.27 Å", "N1 and N3": "3 H at 1.04 to 1.05 Å and 1 C at 1.48 Å", "N2, N4, N5 and N6": "1 H at 1.04 to 1.06 Å and 2 C at 1.33 to 1.38 Å (C–N–C 109 to 110°)", "F1, F2, F3, F4, F5 and F6": "1 C at 1.34 to 1.35 Å"}, "lowest_mixture_of_other_formulas": [{"formula": "NH4HF2", "space_group": "Pmna", "share_of_atoms": 0.429, "formation_energy_eV_per_atom": -1.183, "structure_is_from": "the Materials Project"}, {"formula": "C", "share_of_atoms": 0.196}, {"formula": "C3H3O3N3", "space_group": "C2/c", "share_of_atoms": 0.179, "formation_energy_eV_per_atom": -0.711, "structure_is_from": "the Materials Project"}, {"formula": "CO2", "space_group": "Pa-3", "share_of_atoms": 0.107, "formation_energy_eV_per_atom": -1.384, "structure_is_from": "the Materials Project"}, {"formula": "NH4HCO3", "space_group": "Pccn", "share_of_atoms": 0.089, "formation_energy_eV_per_atom": -0.965, "structure_is_from": "the Materials Project"}], "energy_above_that_mixture_meV_per_atom": 197}, "structure": {"cell": {"a": 4.995, "b": 8.628, "c": 12.435, "alpha": 96.27, "beta": 102.27, "gamma": 101.14}, "sites": [["C", "1a", 0, 0, 0], ["C", "1a", 0.0533, 0.0788, 0.3474], ["C", "1a", 0.0097, 0.8122, 0.1085], ["C", "1a", 0.1041, 0.1471, 0.9558], ["C", "1a", 0.2358, 0.2936, 0.0464], ["C", "1a", 0.3667, 0.4331, 0.9951], ["C", "1a", 0.5241, 0.9465, 0.6792], ["C", "1a", 0.6001, 0.4511, 0.6744], ["C", "1a", 0.7432, 0.0493, 0.6281], ["C", "1a", 0.7609, 0.4728, 0.4901], ["C", "1a", 0.7688, 0.5158, 0.6099], ["C", "1a", 0.7565, 0.0289, 0.267], ["C", "1a", 0.7886, 0.6146, 0.4263], ["C", "1a", 0.741, 0.899, 0.9741], ["C", "1a", 0.8116, 0.5579, 0.3071], ["C", "1a", 0.9417, 0.6371, 0.7837], ["H", "1a", 0.0778, 0.7128, 0.8571], ["H", "1a", 0.1514, 0.7053, 0.6602], ["H", "1a", 0.1104, 0.433, 0.1691], ["H", "1a", 0.0839, 0.7415, 0.17], ["H", "1a", 0.2626, 0.1294, 0.9097], ["H", "1a", 0.3688, 0.9964, 0.125], ["H", "1a", 0.403, 0.2685, 0.1097], ["H", "1a", 0.3565, 0.6147, 0.3778], ["H", "1a", 0.4169, 0.3541, 0.6533], ["H", "1a", 0.5278, 0.7328, 0.5012], ["H", "1a", 0.5663, 0.3849, 0.4502], ["H", "1a", 0.5762, 0.7878, 0.3793], ["H", "1a", 0.5554, 0.9016, 0.9123], ["H", "1a", 0.5829, 0.6925, 0.0393], ["H", "1a", 0.6479, 0.4949, 0.8534], ["H", "1a", 0.9335, 0.4151, 0.482], ["H", "1a", 0.8689, 0.3745, 0.0479], ["H", "1a", 0.979, 0.7046, 0.4681], ["H", "1a", 0.9283, 0.2468, 0.1379], ["H", "1a", 0.9268, 0.1706, 0.8964], ["O", "1a", 0.045, 0.5238, 0.302], ["O", "1a", 0.2662, 0.5547, 0.9947], ["O", "1a", 0.4232, 0.8069, 0.6249], ["O", "1a", 0.4673, 1.0106, 0.7621], ["O", "1a", 0.5727, 0.412, 0.9552], ["O", "1a", 0.5915, 0.9154, 0.2869], ["O", "1a", 0.6079, 0.5481, 0.228], ["O", "1a", 0.7086, 0.1081, 0.189], ["N", "1a", 0.0253, 0.3399, 0.1032], ["N", "1a", 0.1628, 0.942, 0.0836], ["N", "1a", 0.5479, 0.6916, 0.4225], ["N", "1a", 0.7127, 0.5281, 0.7819], ["N", "1a", 0.7532, 0.7847, 0.0424], ["N", "1a", 0.9803, 0.6325, 0.6809], ["F", "1a", 0.1368, 0.9504, 0.3821], ["F", "1a", 0.2477, 0.1556, 0.3002], ["F", "1a", 0.6074, 0.1135, 0.5443], ["F", "1a", 0.92, 0.1703, 0.7011], ["F", "1a", 0.901, 0.9609, 0.5846], ["F", "1a", 1.0531, 0.1788, 0.4386]], "relaxed_in": "r²SCAN+rVV10", "before_relaxation": {"source": "a measured one from the Crystallography Open Database", "space_group": "P1", "cell": {"a": 5.172, "b": 8.818, "c": 12.481, "alpha": 96.19, "beta": 99.85, "gamma": 102.11}, "sites": [["C", "1a", 0, 0, 0], ["C", "1a", 0.0036, 0.0913, 0.3378], ["C", "1a", 0.0123, 0.8118, 0.1014], ["C", "1a", 0.0954, 0.1463, 0.954], ["C", "1a", 0.2132, 0.2946, 0.0398], ["C", "1a", 0.3467, 0.4285, 0.9841], ["C", "1a", 0.4548, 0.911, 0.6723], ["C", "1a", 0.5487, 0.4478, 0.6579], ["C", "1a", 0.6707, 0.0324, 0.6304], ["C", "1a", 0.6993, 0.4746, 0.472], ["C", "1a", 0.7146, 0.5105, 0.5927], ["C", "1a", 0.7278, 0.0389, 0.2597], ["C", "1a", 0.739, 0.616, 0.4105], ["C", "1a", 0.7563, 0.8958, 0.9749], ["C", "1a", 0.7737, 0.5642, 0.2926], ["C", "1a", 0.8978, 0.6104, 0.7651], ["H", "1a", 0.0162, 0.6493, 0.8226], ["H", "1a", 0.0532, 0.6533, 0.6426], ["H", "1a", 0.0752, 0.4253, 0.1496], ["H", "1a", 0.0952, 0.7683, 0.1496], ["H", "1a", 0.2321, 0.1299, 0.9125], ["H", "1a", 0.3192, 0.9943, 0.1126], ["H", "1a", 0.3503, 0.2725, 0.0968], ["H", "1a", 0.3522, 0.6323, 0.3566], ["H", "1a", 0.4012, 0.3803, 0.6306], ["H", "1a", 0.4902, 0.7343, 0.4746], ["H", "1a", 0.5244, 0.406, 0.4394], ["H", "1a", 0.5262, 0.7773, 0.3686], ["H", "1a", 0.6062, 0.8853, 0.9306], ["H", "1a", 0.6222, 0.6843, 0.0306], ["H", "1a", 0.6392, 0.4833, 0.8206], ["H", "1a", 0.835, 0.417, 0.4603], ["H", "1a", 0.8822, 0.3813, 0.0436], ["H", "1a", 0.9024, 0.6932, 0.4494], ["H", "1a", 0.9082, 0.2633, 0.1256], ["H", "1a", 0.9451, 0.1645, 0.9029], ["O", "1a", 0.0034, 0.5435, 0.2856], ["O", "1a", 0.2553, 0.5458, 0.9806], ["O", "1a", 0.3567, 0.7896, 0.6042], ["O", "1a", 0.4033, 0.9493, 0.7607], ["O", "1a", 0.5514, 0.4059, 0.9469], ["O", "1a", 0.5732, 0.9221, 0.2775], ["O", "1a", 0.5824, 0.5497, 0.2167], ["O", "1a", 0.6826, 0.1171, 0.1844], ["N", "1a", 0.0004, 0.3425, 0.0922], ["N", "1a", 0.1561, 0.9439, 0.0803], ["N", "1a", 0.5059, 0.6903, 0.4053], ["N", "1a", 0.669, 0.5108, 0.7651], ["N", "1a", 0.7703, 0.7809, 0.0382], ["N", "1a", 0.9301, 0.6109, 0.6615], ["F", "1a", 0.0915, 0.9694, 0.3716], ["F", "1a", 0.1945, 0.1705, 0.2912], ["F", "1a", 0.5544, 0.0907, 0.5474], ["F", "1a", 0.8058, 0.152, 0.7036], ["F", "1a", 0.8449, 0.9623, 0.5895], ["F", "1a", 0.9971, 0.1856, 0.4278]]}}, "measured": ["The calculation began from the structure of COD 2207905 (Acta Crystallographica E, 2006, doi:10.1107/S1600536805038791)."], "notes_on_the_results": {"notes": ["DFT reaches this structure both by itself and after a learned potential has taken the relaxation's first steps. No distortion of lower symmetry was looked for, except any that an order of spins or orbitals brings, so the crystal may be unstable against one.", "The crystal's relaxation moved far from the starting structure.", "Its volume ends 6% smaller than in the measured structure from which it began. The calculation leaves out thermal and zero-point expansion.", "The strongest bonds, judged by their lengths, form separate C₆H₁₀O₂N₃ and C₂O₂F₃ groups, and the shortest contact between those is H–O at 1.60 Å. That joins two of one kind of part, and not parts of different kinds. Between atoms other than H it is O–N at 2.64 Å.", "No moments survive from a start with parallel spins.", "The band gap is direct, at the zone-boundary point k = (0, 0, 0.5). The valence bands are as high at the zone-boundary point k = (0, 0.5, −0.5), to within 0.01 eV. Here k is in the reciprocal axes of the conventional cell."]}, "run_times": {"relaxation_and_ground_state": ["The learned potential PET-MAD, first guess at the structure, which DFT may not use (56 atoms): 41 s on 4 vCPUs (Intel Xeon).", "r²SCAN+rVV10 single point, 2 runs (56 atoms, 20 k-points, spin-polarised): 15 to 20 s each on 16 vCPUs (AMD EPYC).", "r²SCAN+rVV10 relaxation, 3 runs (56 atoms): from 30 s (16 k-points, 11 steps) to 56 s (20 k-points, 14 steps) on 16 vCPUs (AMD EPYC), summing to 2.2 min.", "r²SCAN+rVV10 single point with band energies, 2 runs (56 atoms, 24 k-points): 20 s (bands at 29 k-points) and 46 s (bands at 88 k-points) on 16 vCPUs (AMD EPYC).", "Together these used 65 vCPU-minutes."]}}